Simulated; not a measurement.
{"fragment": "CH3OH", "formula": "CH4O", "covered_by": "(EtCp)*, 3 in the cell, or 1.7 a nm²", "abbreviations": {"EtCp": "ethylcyclopentadienyl, C7H9"}, "face": "Rh(211)", "about": "Part of a network of reactions for the thermal atomic layer deposition of Rh on itself. The slab was cut from the crystal at rev-vdW-DF2's lattice (a = 3.811 Å), and is 8.4 Å thick, with its lowest 50% of atoms held. It has (111) terraces three atoms wide, between (100) steps. In rev-vdW-DF2's tests of this slab with Cl, CO and an adatom, a finer k-mesh than the energies' moved an energy of adsorption by up to 0.02 eV (1.3%), a wider cell (where the site was the same) by 0.006 eV (0.4%), and more held layers by 0.03 eV (1.7%), where the percentages are of those energies' mean size. The clean slab has no moment in rev-vdW-DF2, but r²SCAN+rVV10 has a magnetic state that is 2 meV an atom lower, which isn't used.", "method": "Plane-wave PAW DFT in our DFT code. rev-vdW-DF2 made the structures and vibrations, from starts that learned potentials proposed, and r²SCAN+rVV10, optB88-vdW and RPBE are single points on those structures. optB88-vdW is close kin to rev-vdW-DF2, so their agreement shows little. RPBE has no dispersion, so it binds large fragments too weakly, to the slab and to each other. A star marks what is adsorbed. Energies are electronic, with no zero-point energy unless they say so. PET-MAD ran with D3 dispersion. The slab is Rh120, with its lowest 60 atoms held, in a cell of 1.78 nm² by 25 Å, with a dipole correction. Its k-mesh is 2×2 shifted for structures and 2×2 shifted for energies, which are extrapolated from a Gaussian smearing of 0.2 eV. Each energy had a search for lower electronic states. rev-vdW-DF2's also tested for a magnet, and the other methods have spin only where it found one. In a bond or a structure the slab's atoms are marked (s) and the layer's (l), and z is from the slab's highest atom under the layer alone. Atoms count as bonded within 1.22 times the sum of their covalent radii plus 0.1 Å, and hollows of different stacking aren't told apart. Wavenumbers are with the slab held still, so by the reduced mass the stretch of a bond to one of its atoms is too low, by up to about half where that atom is much the lighter. The layer is held still too, so the stretch of a heavy atom's bond to one of its light atoms can be several times too low. The layer's copies are spectators, and whatever the equation names is added to them. Every structure has that same count, which stay whole on the slab but are arranged anew, and its energy is taken against the layer alone, as its own search arranged it, which needn't be the lowest way. What is added can squeeze the spectators into the rest of a small cell, which can cost more than on a wide face at this coverage. Only a metal atom that is added, bare or in a complex, may bond to spectators, and not if one of its ligands is their like. Any other bond to one counts as another species, and so as another step. Whether such a layer would form, or last at a process's temperature, isn't tested here.", "the_layer_alone_in_rev-vdW-DF2": {"copies_by_their_bonds": {"C to 1 Rh (×5)": 3}}, "known_errors": ["Against 9 binding energies of H, O and small molecules on Ru, Rh and Ir, derived from measurements, the mean absolute error was 0.33 eV (29% of the mean size) in rev-vdW-DF2, 0.49 (43%) in r²SCAN+rVV10, 0.33 (29%) in optB88-vdW and 0.29 (25%) in RPBE. In rev-vdW-DF2, all of them were too strong. RPBE's error is mostly that of NH₃ and two alkanes, which it binds too weakly or not at all. In rev-vdW-DF2, 7 differences between them of over 0.2 eV (0.61 on average) were 25% off, and 100% had the right sign. So rev-vdW-DF2 missed our pass mark (0.2 eV and 25%, with differences under 50% off and 85% right in sign). Trends between faces are barely tested. No measured case had a halogen, a precursor or a large ligand, or was on Mo or a compound.", "That check is of clean faces. Among spectators only two values were checked, water's binding among O on Ru and CO's barrier to burning among O on Rh (with 0.44 of a layer, against the measured 0.5), and the mean absolute error was 0.18 eV (20% of the mean size) in rev-vdW-DF2, 0.33 (37%) in r²SCAN+rVV10, 0.18 (21%) in optB88-vdW and 0.27 (30%) in RPBE. These are too few for a pass.", "A lower arrangement may exist. A fragment that is no step's reactant has seldom had such a start.", "Of 161 random states and tops on covered faces, a search twice as long from another seed found one lower by over 0.1 eV for 29 (18%), by 1.12 eV at most, and only a higher one for 25. It found one for 1 of the 2 that had none.", "In 14 random cases with no spin in the narrower cells, VASP's r²SCAN+rVV10 gave the saddles' heights over their two ends within 0.008 eV of this program's on average (1.0% of their mean size), and 0.04 eV at worst."], "search": "The learned potential PET-MAD relaxed 66 starts, and then 32 changes to the lowest. Another learned potential relaxed the lowest again. DFT relaxed 4 of the proposed structures.", "reaction": "CH3OH(g) → CH3OH*", "its_energy_eV": {"covered": {"rev-vdW-DF2": -0.76, "r²SCAN+rVV10": -0.91, "optB88-vdW": -0.82, "RPBE": -0.03, "range": "0.88 eV, 140% of their mean size (0.15 eV without RPBE)", "signs": "too near zero to tell"}, "clean": {"rev-vdW-DF2": -0.82, "r²SCAN+rVV10": -0.98, "optB88-vdW": -0.85, "RPBE": -0.2}}, "rise_from_the_clean_face_eV": {"rev-vdW-DF2": 0.06, "r²SCAN+rVV10": 0.07, "optB88-vdW": 0.04, "RPBE": 0.18, "range": "0.14 eV, of values near zero (0.03 eV without RPBE)", "signs": "agree"}, "in_rev-vdW-DF2": {"bonded": "O to 1 Rh", "bonded_on_the_clean_face": "O to 1 Rh", "bonds_to_the_slab_Å": {"O5–Rh(s)": [2.31]}, "own_bonds_Å": {"C1–H2": 1.1, "C1–H3": 1.1, "C1–H4": 1.1, "C1–O5": 1.44, "O5–H6": 1.0}, "bader_charge_e": -0.01, "bader_charges_e": {"C1": 0.45, "H2": 0.03, "H3": 0.01, "H4": 0.03, "O5": -1.05, "H6": 0.54}, "work_function_eV": {"the_layer_alone": 3.95, "with_it": 3.85}, "wavenumbers_cm-1": "55 74 111 140 169 218 610 963 1049 1128 1307 1401 1426 1433 2895 2966 3036 3201", "to_the_nearest_spectators_Å": ["H2–H(l) 2.46", "H6–H(l) 2.74", "O5–H(l) 2.77"], "structure_Å": "C1 0.00 0.00 2.39; H2 0.42 -0.74 1.69; H3 0.79 0.40 3.05; H4 -0.78 -0.47 2.99; O5 -0.62 1.09 1.67; H6 0.04 1.44 1.01; Rh(s) -2.11 0.56 -0.02; H(l) 2.10 -2.54 1.83; H(l) 0.43 4.09 1.62; H(l) -1.88 3.37 2.58"}, "notes": ["Some of the clean face's values are from a cell of another width."], "run_times": ["a search for a fragment's layers with the learned potential PET-MAD (280 atoms): 9,642 s on 16 vCPUs (AMD EPYC).", "anneals by molecular dynamics, and relaxations with a learned potential, and not DFT (168 atoms): 119 s on one shared H100.", "relaxations with a learned potential, and not DFT, 2 runs (168 to 174 atoms): 2 s each on one shared H100.", "rev-vdW-DF2 relaxation of a slab in our DFT code, 8 runs (168 to 174 atoms): 304 to 603 s each on 16 vCPUs (AMD EPYC).", "rev-vdW-DF2 single point on a slab in our DFT code, with a search for lower electronic states, 4 runs (168 to 174 atoms): 90 to 859 s each on 16 vCPUs (AMD EPYC).", "a search for a fragment's poses with the learned potential PET-MAD (126 atoms): 472 s on 16 vCPUs (AMD EPYC).", "a search for a fragment's poses among spectators with the learned potential PET-MAD (174 atoms): 979 s on 16 vCPUs (AMD EPYC).", "r²SCAN+rVV10 single point on a slab in our DFT code, with a search for lower electronic states, 2 runs (168 to 174 atoms): 410 to 489 s each on 16 vCPUs (Intel Xeon).", "optB88-vdW single point on a slab in our DFT code, with a search for lower electronic states, 2 runs (168 to 174 atoms): 128 to 152 s each on 16 vCPUs (Intel Xeon).", "RPBE single point on a slab in our DFT code, with a search for lower electronic states, 2 runs (168 to 174 atoms): 129 to 163 s each on 16 vCPUs (AMD EPYC, Intel Xeon).", "rev-vdW-DF2 force constants of an adsorbate by finite differences in our DFT code (174 atoms): 1,734 s on 16 vCPUs (AMD EPYC)."]}